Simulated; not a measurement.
{"step": "cyclo[C(CH2CH3)(O)CHCHCHCHCH]* + O* → cyclo[C(CH2CH3)(O)CCHCHCHCH]* + OH*", "face": "Mo(321)", "about": "Part of a network of reactions for the thermal atomic layer deposition of Mo on itself. The slab was cut from the crystal at rev-vdW-DF2's lattice (a = 3.149 Å), and is 8.2 Å thick, with its lowest 45% of atoms held. It has narrow (110) terraces, between close-packed steps. In rev-vdW-DF2's tests of this slab with Cl, CO and an adatom, a finer k-mesh than the energies' moved an energy of adsorption by up to 0.02 eV (0.9%), a wider cell (where the site was the same) by 0.010 eV (0.5%), and more held layers by 0.007 eV (0.4%), where the percentages are of those energies' mean size.", "method": "Plane-wave PAW DFT in our DFT code. rev-vdW-DF2 made the structures and vibrations, from starts that learned potentials proposed, and r²SCAN+rVV10, optB88-vdW and RPBE are single points on those structures. optB88-vdW is close kin to rev-vdW-DF2, so their agreement shows little, and RPBE has no dispersion, so it binds large fragments too weakly. A star marks what is adsorbed. Each fragment is alone in its cell on a clean face, where a film that grows is crowded and rough. Energies are electronic, with no zero-point energy unless they say so. The slab is Mo99, with its lowest 45 atoms held, in a cell of 1.67 nm² by 27.5 Å, with a dipole correction. Its k-mesh is 2×2 shifted for structures and 2×2 shifted for energies, which are extrapolated from a Gaussian smearing of 0.2 eV. Each energy had a search for lower electronic states. rev-vdW-DF2's also tested for a magnet, and the other methods have spin only where it found one. Wavenumbers are with the slab held still, so by the reduced mass the stretch of a bond to one of its atoms is too low, by up to about half where that atom is much the lighter. Reactants and products are each at their lowest found, and apart, from runs that aren't among those timed here. Atoms count as bonded within 1.22 times the sum of their covalent radii plus 0.1 Å, and hollows of different stacking aren't told apart.", "search": "The learned potential PET-MAD began 18 scans and 40 guesses with the bonds half made, and refined the lowest, which it also tried at 24 other places. Another learned potential climbed from 32 copies of the lowest tops. DFT tried 4 of the lowest paths, and a lower one may exist. Moves between sites and conformers are taken to be faster than the step. One calculator jumped between all these structures, which is the likely cause of any warning on its trajectory's energy.", "known_errors": ["Against 15 barriers of small molecules on Ru, Rh, Ir and NiAl, derived from measurements (three are those of functionals that match molecular beams, one of them RPBE), the mean absolute error was 0.41 eV (46% of the mean size) in rev-vdW-DF2, 0.50 (55%) in r²SCAN+rVV10, 0.35 (39%) in optB88-vdW and 0.16 (18%) in RPBE. On average rev-vdW-DF2 put the 7 from the gas 0.56 eV (77%) too low, the 5 splittings on the surface 0.29 eV (31%) too low and the 3 recombinations 0.28 eV (22%) too high. In rev-vdW-DF2, 29 differences between them of over 0.2 eV (0.87 on average) were 58% off, and 86% had the right sign. So rev-vdW-DF2 missed our pass mark (0.2 eV and 25%, with differences under 50% off and 85% right in sign). RPBE met it. Trends between faces are barely tested. No measured case had a halogen, a precursor or a large ligand, or was on Mo or a silicide.", "A random 162 steps were searched again on PET-MAD alone, about three times as hard and from another seed. In rev-vdW-DF2 its top was over 0.1 eV lower (about 14% of a typical barrier) in 24, and that much higher in 11. Only 10 of the lower ones were converged saddles that lead to the products, and those were at most 0.5 eV lower.", "As a test of the program alone, VASP made r²SCAN+rVV10 single points on the same structures for 1099 steps of smaller fragments without spin. Its barriers differed from our DFT code's by a mean 0.004 eV (0.6% of their mean size), and by at most 0.03."], "outcome": "The top is a saddle that was converged on DFT's forces, with a negative curvature along its mode. DFT relaxations from its two sides gave the structures before and after it. Those could stop at 0.05 eV/Å, so either may be a shelf and no true minimum.", "top_above_the_reactants_eV": {"rev-vdW-DF2": 1.52, "r²SCAN+rVV10": 1.62, "optB88-vdW": 1.56, "RPBE": 1.67, "range": "0.15 eV, 9% of their mean size (0.10 eV without RPBE)"}, "reaction_energy_eV": {"rev-vdW-DF2": 0.47, "r²SCAN+rVV10": 0.45, "optB88-vdW": 0.52, "RPBE": 0.73, "range": "0.28 eV, 52% of their mean size (0.07 eV without RPBE)", "signs": "agree"}, "rates": {"about": "By transition-state theory, at kT/h over the highest in free energy of the top and the two sides, with no tunnelling, diffusion or count of equivalent paths. Where two fragments meet, a constant is per site, and is to be multiplied by both coverages. The adsorbate's atoms vibrate harmonically on a rigid slab, with imaginary modes and those under 50 cm⁻¹ raised to that, which understates the entropy of what is loosely bound.", "°C": [200, 300, 400], "forward": {"rev-vdW-DF2_zero_point_change_to_the_top_eV": -0.12, "rev-vdW-DF2_prefactor_over_the_top_at_300_°C_per_s": "4.7e+12", "log10_rate_constant_per_s": {"rev-vdW-DF2": [-2.3, 0.4, 2.2], "r²SCAN+rVV10": [-3.3, -0.5, 1.5], "optB88-vdW": [-2.7, 0.0, 2.0], "RPBE": [-3.9, -1.0, 1.1], "range": [1.6, 1.4, 1.1], "range_without_RPBE": [1.0, 0.9, 0.7]}}, "backward": {"rev-vdW-DF2_zero_point_change_to_the_top_eV": -0.12, "rev-vdW-DF2_prefactor_over_the_top_at_300_°C_per_s": "6.8e+12", "log10_rate_constant_per_s": {"rev-vdW-DF2": [2.9, 4.6, 5.9], "r²SCAN+rVV10": [1.7, 3.6, 5.0], "optB88-vdW": [3.0, 4.7, 5.9], "RPBE": [4.0, 5.6, 6.7], "range": [2.3, 2.0, 1.7], "range_without_RPBE": [1.3, 1.1, 0.9]}}}, "in_rev-vdW-DF2": {"apart": {"cyclo[C(CH2CH3)(O)CHCHCHCHCH]*": "C to 1 Mo (×5); O to 2 Mo; C to 2 Mo", "O*": "O to 3 Mo", "cyclo[C(CH2CH3)(O)CCHCHCHCH]*": "O to 3 Mo; C to 3 Mo; C to 2 Mo (×2); C to 1 Mo (×2)", "OH*": "O to 2 Mo"}, "along_the_path": {"before": {"eV_against_the_top_on_the_structures_mesh": -1.13, "parting_C18–H19_Å": 1.1, "forming_H19–O20_Å": 2.16, "bonded": "O to 3 Mo; C to 2 Mo (×3); C to 1 Mo (×2); O to 2 Mo"}, "top": {"eV_against_the_top_on_the_structures_mesh": 0.0, "parting_C18–H19_Å": 1.56, "forming_H19–O20_Å": 1.18, "bonded": "O to 3 Mo; C to 1 Mo (×3); C to 2 Mo (×2); H to 1 Mo; O to 2 Mo"}, "after": {"eV_against_the_top_on_the_structures_mesh": -0.53, "parting_C18–H19_Å": 2.84, "forming_H19–O20_Å": 0.97, "bonded": "O to 3 Mo; C to 1 Mo (×3); C to 2 Mo (×2); O to 2 Mo"}}, "at_the_top": {"bonds_to_the_slab_Å": {"O9–Mo(s)": [2.19, 2.19, 2.2], "C10–Mo(s)": [2.35], "C12–Mo(s)": [2.29, 2.62], "C14–Mo(s)": [2.35], "C16–Mo(s)": [2.34], "C18–Mo(s)": [2.22, 2.32], "H19–Mo(s)": [2.02], "O20–Mo(s)": [1.98, 2.11]}, "own_bonds_Å": {"C1–C5": 1.53, "C5–C8": 1.53, "C8–O9": 1.52, "C8–C10": 1.51, "C10–C12": 1.44, "C12–C14": 1.43, "C14–C16": 1.42, "C8–C18": 1.52, "C16–C18": 1.44, "H19–O20": 1.18}, "bader_charge_e": -2.34, "bader_charges_e": {"C1": 0.03, "C5": 0.05, "C8": 0.39, "O9": -1.08, "C10": -0.23, "C12": -0.23, "C14": -0.11, "C16": -0.13, "C18": -0.5, "O20": -1.1}, "work_function_eV": {"clean": 4.46, "with_it": 4.12}, "d_band_centre_of_the_bonded_atoms_when_clean_eV": -0.18, "largest_move_of_a_slab_atom_Å": 0.21, "wavenumbers_cm-1": "1365i 63 105 130 138 171 176 218 237 280 293 309 357 390 433 468 487 510 535 543 563 571 692 710 763 775 786 857 877 935 947 961 971 1015 1051 1061 1082 1104 1157 1222 1269 1284 1301 1337 1363 1391 1406 1413 1448 1452 1521 2770 2840 2898 2941 2947 3014 3019 3048 3109", "structure_Å": "C1 0.00 0.00 4.13; H2 0.04 -1.07 4.40; H3 1.03 0.39 4.15; H4 -0.57 0.52 4.92; C5 -0.66 0.22 2.77; H6 -0.72 1.30 2.55; H7 -1.69 -0.17 2.78; C8 0.08 -0.45 1.61; O9 -0.71 -0.04 0.38; C10 1.49 0.01 1.32; H11 1.62 1.08 1.07; C12 2.64 -0.62 1.91; H13 3.57 -0.02 2.07; C14 2.52 -1.93 2.48; H15 3.37 -2.41 2.97; C16 1.28 -2.58 2.35; H17 1.19 -3.62 2.69; C18 0.17 -1.97 1.65; H19 -1.10 -2.86 1.86; O20 -1.73 -3.83 1.63; Mo(s) -0.45 -1.24 -1.45; Mo(s) -2.59 0.42 -0.65; Mo(s) -0.15 1.77 -0.72; Mo(s) 1.98 -1.99 0.20; Mo(s) 4.47 -0.63 0.04; Mo(s) -0.36 -3.44 0.07; Mo(s) -2.73 -4.69 0.16"}}, "notes": ["Whatever has over nine atoms other than H is in a wider cell than the rest. Each energy is taken against its own cell's clean slab."], "run_times": ["a search for a fragment's poses with the learned potential PET-MAD (118 atoms): 1,644 s on 16 vCPUs (Intel Xeon).", "a search for a step's saddles with the learned potential PET-MAD (119 atoms): 1,570 s on 16 vCPUs (Intel Xeon).", "rev-vdW-DF2 search for a saddle and its ends in our DFT code, with the learned potential PET-MAD choosing the steps, 2 runs (119 atoms): 1,300 to 1,680 s each on 16 vCPUs (AMD EPYC).", "rev-vdW-DF2 relaxation of a slab in our DFT code (99 atoms): 82 s on 16 vCPUs (AMD EPYC).", "rev-vdW-DF2 single point on a slab in our DFT code, with a search for lower electronic states, 3 runs (99 to 119 atoms): 55 to 866 s each on 16 vCPUs (AMD EPYC).", "r²SCAN+rVV10 single point on a slab in our DFT code, with a search for lower electronic states, 2 runs (99 to 119 atoms): 239 to 414 s each on 16 vCPUs (AMD EPYC, Intel Xeon).", "optB88-vdW single point on a slab in our DFT code, with a search for lower electronic states, 2 runs (99 to 119 atoms): 105 to 111 s each on 16 vCPUs (AMD EPYC, Intel Xeon).", "RPBE single point on a slab in our DFT code, with a search for lower electronic states, 2 runs (99 to 119 atoms): 40 to 119 s each on 16 vCPUs (AMD EPYC, Intel Xeon).", "searches for saddles and their ends with a learned potential, and not DFT (119 atoms): 24 s on one shared H100.", "rev-vdW-DF2 force constants of an adsorbate by finite differences in our DFT code, 4 runs (119 atoms): 1,376 to 3,655 s each on 16 vCPUs (AMD EPYC, Intel Xeon)."]}